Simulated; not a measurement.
{"formula": "CuSeO3·2H2O", "space_group": "P2_12_12_1", "property": "magnetic ground state among collinear orders", "method": {"name": "r²SCAN+U (U = 3 eV on Cu)", "program": "dft", "known_error": "It can choose the wrong order, or give one to a crystal that really has none, and on three antiferromagnets of divalent Cu in our tests, r²SCAN with a U made the strongest coupling 1.3 to 1.9 times the measured one. Its competing phases and elements may have used one too. Put on one zero, their energies agreed within 0.13 meV per atom in nine of ten, but about one magnetic run in fifty ended in another state."}, "notes": ["The moments are spins alone, and a site's is that within a sphere whose radius is about 0.4 of its atom's shortest bond.", "A label such as O1 counts that element's sites, in the structure's order.", "In our tests on ten oxides and oxychlorides of divalent Cu, the gap in r²SCAN with a U missed measured ones by 0.4 eV on average, and was from 1.0 too narrow to 0.4 too wide."], "caution": "Some of these results are doubtful; see the notes after them.", "structure": {"cell": {"a": 6.616, "b": 7.384, "c": 9.128}, "sites": [["Cu", "4a", 0.2244, 0.0379, 0.0991], ["H", "4a", 0.0098, 0.4484, 0.1566], ["H", "4a", 0.0673, 0.647, 0.1797], ["H", "4a", 0.1189, 0.3158, 0.9446], ["H", "4a", 0.1926, 0.6244, 0.5419], ["Se", "4a", 0.0191, 0.7918, 0.86], ["O", "4a", -0.002, 0.9792, 0.9695], ["O", "4a", 0.019, 0.8923, 0.6902], ["O", "4a", 0.048, 0.0632, 0.3122], ["O", "4a", 0.1861, 0.2956, 0.0411], ["O", "4a", 0.2256, 0.2187, 0.6397]], "relaxed_in": "r²SCAN+U (U = 3 eV on Cu)", "starting_structure": "a measured one from the Crystallography Open Database"}, "values": {"magnetic_order": "antiferromagnetic", "kind_of_order_is_decided_in_this_method": true, "net_moment_μB_per_formula_unit": 0.0, "site_moments_μB": {"Cu": [0.73, -0.73], "O1": [0.05, -0.05], "O2": [0.06, -0.06], "O5": [0.05, -0.05]}, "list_of_orders": [{"order": "the ground state's order (spins opposed in none of the Cu–Cu pairs at 4.61 Å and all at 4.90 Å)", "energy_meV_per_magnetic_atom": -9.4}, {"order": "spins opposed in half of the Cu–Cu pairs at 4.61 Å and half at 4.90 Å", "energy_meV_per_magnetic_atom": -7.5}, {"order": "spins opposed in half of the Cu–Cu pairs at 4.61 Å and none at 4.90 Å", "energy_meV_per_magnetic_atom": -6.9}, {"order": "spins opposed in all of the Cu–Cu pairs at 4.61 Å and all at 4.90 Å", "energy_meV_per_magnetic_atom": -6.3}, {"order": "parallel spins", "energy_meV_per_magnetic_atom": 0}]}, "ground_state": {"method": "r²SCAN+U", "program": "dft", "energy_above_hull_meV_per_atom": 0}, "notes_on_the_results": {"notes": ["By their coarse meshes of k-points, the list's energies can be several meV off.", "Spins are parallel out to 4.61 Å, and opposed in all of the Cu–Cu pairs at 4.90 Å and in all at 5.48 Å. The spins form alternating (010) layers, 3.7 Å apart.", "This is the lowest state found from 13 collinear starts. The list's distances and energies, per Cu, are from rougher runs with fewer k-points, on the structure relaxed from parallel spins. With the full k-points, and relaxed only where that promised a gain, this state lies 9.4 meV per Cu below parallel spins. Relaxing this order promised next to no gain, so its structure is the one to which the parallel start relaxed. The list leaves out further states, from −5.8 up.", "The electrons with a U may settle in several states, and this is the lowest that a search found in this cell."]}}